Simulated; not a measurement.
{"material": "amorphous Hf₇₄Al₂₆ oxynitride with 34% N", "nominal_atomic_percent": {"Al": 10.01, "Hf": 28.48, "N": 20.91, "O": 40.6}, "how_its_cells_were_made": "The learned potential PET-MAD-S 1.6 cooled 6 melts of about 100 atoms (starting temperature 4200 to 4500 K) at 93 to 98 K/ps, with its pressure corrected to DFT's, to 45% of their starting temperature, and then to 300 K in a few ps. VASP, in r²SCAN+rVV10 without spin, then relaxed each glass's atoms and volume at 0 K. Springs kept the hot anions from pairing. So fast a quench leaves more disorder than a real glass has, and the composition may really crystallise or unmix.", "cell": "Number 4 of 6. One cell's values scatter about the glass's.", "atoms_in_the_cell": {"Al": 10, "Hf": 30, "N": 22, "O": 42}, "structure": {"method": "A learned potential's quench, last relaxed in r²SCAN+rVV10 by our DFT code.", "cubic_cell_side_angstrom": 10.761, "positions_angstrom": {"Al": [[8.26, 0.32, 1.68], [4.17, 6.14, 5.73], [3.93, 4.73, 2.51], [10.17, 10.5, 7.04], [8.54, 3.21, 1.15], [6.4, 5.94, 4.25], [2.33, 3.48, 0.24], [7.99, 7.27, 9.49], [8.28, 10.37, 8.99], [9.36, 4.09, 5.54]], "Hf": [[3.21, 8.39, 8.35], [9.86, 8.96, 0.26], [8.36, 6.41, 6.64], [9.32, 6.05, 3.36], [5.18, 2.06, 0.84], [9.97, 1.3, 3.91], [7.76, 8.96, 3.78], [6.89, 3.64, 9.27], [7.6, 0.98, 6.2], [5.86, 8.47, 6.52], [0.98, 7.12, 5.45], [5.31, 3.18, 6.55], [4.93, 0.28, 8.73], [10.06, 5.18, 10.7], [2.41, 10.2, 0.04], [5.42, 9.24, 0.64], [6.89, 5.73, 1.38], [3.88, 8.24, 3.29], [10.76, 1.43, 0.33], [2.94, 5.06, 8.41], [5.42, 6.58, 9.27], [1.7, 3.88, 5.2], [2.46, 10.17, 5.53], [5.66, 0.46, 3.67], [2.24, 6.91, 0.61], [2.31, 1.76, 3.2], [0.47, 9.08, 2.84], [2.18, 1.83, 7.67], [0.29, 7.66, 8.44], [9.79, 2.72, 8.15]], "N": [[3.44, 6.47, 9.81], [3.39, 8.89, 1.31], [4.25, 6.87, 7.38], [8.99, 0.93, 7.8], [5.13, 7.37, 4.73], [7.59, 6.99, 2.89], [8.11, 5.25, 4.84], [1.89, 1.87, 1.07], [1.26, 5.0, 0.28], [4.93, 8.93, 9.37], [7.25, 5.64, 10.05], [9.13, 9.46, 2.21], [9.36, 1.82, 1.93], [9.2, 3.31, 10.09], [7.02, 7.29, 7.92], [8.99, 4.93, 1.66], [0.56, 10.28, 0.91], [0.61, 2.72, 3.88], [1.61, 8.47, 9.82], [2.01, 8.47, 4.21], [7.13, 2.84, 7.43], [9.74, 7.03, 9.85]], "O": [[2.52, 5.85, 5.17], [8.95, 0.2, 10.61], [7.78, 8.9, 10.2], [5.91, 1.89, 9.69], [4.44, 1.7, 2.67], [7.76, 0.46, 3.54], [2.81, 0.05, 8.82], [7.63, 7.87, 5.48], [6.5, 0.48, 1.34], [1.64, 8.52, 6.85], [5.9, 9.22, 2.76], [4.36, 0.33, 0.06], [5.18, 4.53, 8.57], [10.23, 7.73, 4.07], [5.42, 4.91, 5.48], [2.67, 3.24, 9.26], [10.05, 7.38, 6.66], [0.34, 7.57, 1.45], [5.94, 1.86, 5.16], [0.54, 1.71, 9.14], [4.09, 9.66, 6.79], [6.76, 10.43, 7.89], [6.79, 3.41, 0.89], [5.71, 7.23, 0.64], [3.21, 3.86, 6.71], [6.47, 10.06, 5.29], [9.25, 4.61, 7.27], [5.64, 5.05, 2.83], [3.03, 3.71, 3.6], [0.97, 0.13, 3.71], [10.76, 5.16, 4.94], [1.04, 0.26, 6.79], [9.34, 10.47, 5.44], [4.27, 1.68, 7.5], [8.98, 2.39, 5.34], [3.98, 3.83, 0.95], [3.87, 10.27, 4.02], [1.31, 6.03, 7.77], [9.81, 9.39, 8.45], [0.67, 3.08, 6.88], [2.67, 1.55, 5.38], [3.27, 6.37, 2.34]]}}, "density": {"method": "The volume that VASP's r²SCAN+rVV10 gave after the learned potential's quench.", "known_error": "It was 4% from the measured density (root mean square) in 45 oxide glasses and dense films.", "g_per_cm3": 8.8}, "thermal_conductivity": {"method": "Calculated by the harmonic theory of Allen and Feldman, in r²SCAN+rVV10 without spin, by our plane-wave PAW DFT code. That relaxed the cell's atoms again at its volume, to 0.003 eV/Å, and found its force constants by perturbation theory, at 500 eV and Γ. They were interpolated to 4×4×4 wavevectors, with the long-ranged forces of the Born charges. A mode's diffusivity sums its couplings to the others by the heat flux, and we gave that sum's delta function a Gaussian's standard deviation of 1.2 meV, which is four spacings of the lower half of the modes. The modes have Bose–Einstein statistics, and the structure is frozen at every temperature. Anharmonicity, the long free paths of sound waves, any electrons' heat and a film's interfaces are left out.", "known_error": "It usually reads low, and it failed its check on films. For about 55 bulk oxide glasses at room temperature, it gave a median 0.8 of the measured value, and 0.65 to 1.1 for eight in ten. About a quarter of those were measured as diffusivities, which we multiplied by our own heat capacities. For 19 oxide and nitride films the median was 0.8 too, but that range was 0.5 to 1.6, and it predicted the changes between one laboratory's films no better than assuming none. In–Zn and In–Ga–Zn oxides read 0.45 to 0.75, and no oxide of Hf or Zr could be checked. Other temperatures are nearly unchecked, and the cold values can be much lower still, as Si₃N₄'s was at 100 K.", "at_300_k_w_per_m_k": 0.804, "along_x_y_and_z_at_300_k_w_per_m_k": [0.807, 0.799, 0.807], "by_temperature_w_per_m_k": {"100 K": 0.373, "150 K": 0.523, "200 K": 0.644, "250 K": 0.736, "300 K": 0.804, "400 K": 0.893, "500 K": 0.944, "600 K": 0.975}}, "dielectric_response": {"method": "Perturbation theory in r²SCAN+rVV10 by our DFT code, on a shifted 2×2×2 mesh, with the ions' part from the harmonic modes at Γ. One soft mode can dominate that part in a cell.", "known_error": "These weren't themselves checked against measurements. In 356 oxide cells both constants were a median 2% above those of a method in VASP, whose static constant erred by about 25% against measured oxides. That one was 1.6 to 1.8 times too high for five of nine films with much La or Zr, and only 0.4 to 0.6 of the four highest measured constants, those of Nb₂O₅, SrTa₂O₆, LaLuO₃ and a bismuth borate.", "electronic_dielectric_constant": 5.13, "static_dielectric_constant": 22.4, "mean_born_charges_e": {"Al": 2.91, "Hf": 4.84, "N": -3.05, "O": -2.55}}, "run_times": ["r²SCAN+rVV10 relaxation, perturbation theory with a field and Allen–Feldman sums in our DFT code (104 atoms): 999 s on 16 vCPUs (AMD EPYC)."]}